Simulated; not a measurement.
{"formula": "La3Zn2Ga", "space_group": "Cmmm", "property": "Bader charges", "method": {"name": "r²SCAN, with Bader's analysis of the density", "program": "our DFT code", "known_error": "In our tests on over 100 crystals, our DFT code's and VASP's mean charges of an element differed by 0.01 e in the median, and by about 0.3 e at most, in perchlorates, where our DFT code's match a calculation with all the electrons."}, "notes": ["A Bader charge is not an oxidation state: in a salt it's usually smaller, and in an alloy it also counts how the atoms share the space.", "Our own script averages the atoms' charges, and gives any maximum of the density on a bond between two like atoms of a non-metal or metalloid to those atoms.", "Electrons between the atoms, as in an electride, count as an atom's unless the density has a maximum there."], "values": {"mean_charges_e": {"La": 1.15, "Zn": -1.05, "Ga": -1.35}, "mean_basin_volumes_Å3": {"La": 25.5, "Zn": 26.9, "Ga": 29.7}}, "structure": {"cell": {"a": 5.325, "b": 15.958, "c": 3.763}, "sites": [["La", "2a", 0, 0, 0], ["La", "4i", 0, 0.3354, 0], ["Zn", "4j", 0, 0.1711, 0.5], ["Ga", "2c", 0.5, 0, 0.5]], "relaxed_in": "r²SCAN", "starting_structure": "a calculated one from the Alexandria database"}, "ground_state": {"method": "r²SCAN", "program": "our DFT code", "energy_above_hull_meV_per_atom": 28, "magnetic_order": "none"}, "repeats": [{"of": "Bader's analysis", "report": ["The program critic2 divided VASP's r²SCAN density of our DFT code's structure among the atoms by Bader's method.", "Bader charges, in e, as each element's mean: La +1.14, Zn −1.04 and Ga −1.34."]}], "run_times": {"this_property": ["Our DFT code, r²SCAN single point with Bader charges (6 atoms, 560 k-points): 24 s on 4 vCPUs (AMD EPYC)."]}}